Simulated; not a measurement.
{"formula": "Mg3Co3(AsO4)4", "space_group": "P2_1/c", "property": "Bader charges", "method": {"name": "r²SCAN+U (U = 2.3 eV on Co), with Bader's analysis of the density", "program": "our DFT code", "known_error": "In our tests on over 100 crystals, our DFT code's and VASP's mean charges of an element differed by 0.01 e in the median, and by about 0.3 e at most, in perchlorates, where our DFT code's match a calculation with all the electrons."}, "notes": ["Sites are numbered by element in the order of the structure's list, and are given only where an element's atoms differ by 0.05 e or more.", "A Bader charge is not an oxidation state: in a salt it's usually smaller, and in an alloy it also counts how the atoms share the space.", "Our own script averages the atoms' charges, and gives any maximum of the density on a bond between two like atoms of a non-metal or metalloid to those atoms.", "The remaining notes are on the crystal's structure and ground state.", "In our tests on oxides, the gap in r²SCAN with a U missed measured ones by 0.5 eV on average, and was about as often too wide as too narrow.", "r²SCAN+U can choose the wrong magnetic order, or give one to a crystal that really has none."], "caution": "The crystal's structure or ground state is in some doubt; see the notes after the results.", "structure": {"cell": {"a": 8.397, "b": 5.074, "c": 15.932, "beta": 111.61}, "sites": [["Mg", "2a", 0, 0, 0], ["Mg", "4e", 0.3244, 0.0489, 0.2912], ["Co", "2d", 0.5, 0, 0.5], ["Co", "4e", 0.195, 0.5008, 0.3706], ["As", "4e", 0.038, 0.0128, 0.646], ["As", "4e", 0.4127, 0.5041, 0.6025], ["O", "4e", 0.0198, 0.6827, 0.6273], ["O", "4e", 0.0935, 0.1776, 0.5722], ["O", "4e", 0.1573, 0.6041, 0.8499], ["O", "4e", 0.1873, 0.0991, 0.7488], ["O", "4e", 0.2448, 0.5741, 0.5088], ["O", "4e", 0.3977, 0.5985, 0.6985], ["O", "4e", 0.4259, 0.205, 0.9081], ["O", "4e", 0.5021, 0.6986, 0.8931]], "relaxed_in": "r²SCAN+U (U = 2.3 eV on Co)", "starting_structure": "a calculated one from the Materials Project"}, "values": {"mean_charges_e": {"Mg": 1.78, "Co": 1.42, "As": 2.84, "O": -1.31}, "charges_of_unlike_sites_e": {"O1": -1.3, "O2": -1.28, "O3": -1.34, "O4": -1.33, "O5": -1.3, "O6": -1.31, "O7": -1.34, "O8": -1.3}, "mean_basin_volumes_Å3": {"Mg": 5.0, "Co": 10.6, "As": 7.6, "O": 14.9}}, "ground_state": {"method": "r²SCAN+U", "program": "our DFT code", "energy_above_hull_meV_per_atom": 38, "magnetic_order": "antiferromagnetic"}, "notes_on_the_results": {"notes": ["The remaining notes are on the crystal's structure and ground state.", "The electrons with a U may settle in several states, and the search for others didn't end, so a lower one may have been missed."]}, "run_times": {"this_property": ["Our DFT code, r²SCAN+U single point with Bader charges (104 atoms, 36 k-points, spin-polarised): 20 min on 32 vCPUs (Intel Xeon)."]}}